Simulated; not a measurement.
{"formula": "CaGeBr4", "space_group": "C2", "property": "band gap", "method": {"name": "HSE06, without phonons or spin–orbit coupling, but for the values that name the coupling", "program": "dft", "known_error": "In our tests on 31 oxides and halides of Zn, Cd, Ga, In, Ge, Sn or Sb, HSE06's gap was nearly always narrower than the measured one, by 0.55 eV on average."}, "notes": ["HSE06's band edges were sought on its k-mesh, at points where the ground state's bands lie at or near their edges, and where its own levels pointed to a narrower gap. So a place that symmetry doesn't fix is usually taken from those bands, and is only rough.", "Coordinates of k are in the reciprocal axes of the conventional cell."], "structure": {"cell": {"a": 14.352, "b": 4.17, "c": 7.132, "beta": 119.47}, "sites": [["Ca", "2a", 0, 0, 0], ["Ge", "2b", 0, 0.5376, 0.5], ["Br", "4c", 0.1253, 0.5026, 0.9524], ["Br", "4c", 0.1269, 0.9619, 0.4656]], "relaxed_in": "r²SCAN+rVV10", "starting_structure": "a calculated one from the Open Quantum Materials Database"}, "values": {"band_gap_eV": 3.59, "gap_type": "indirect", "valence_top_at": "near k = (0, 0.33, 0)", "conduction_bottom_at": "zone-boundary point k = (1, 0, 0)", "least_direct_gap_eV": 3.85, "least_direct_gap_at": "zone-boundary point k = (1, 0, −0.5)", "band_gap_with_spin_orbit_eV": 3.55}, "ground_state": {"method": "r²SCAN+rVV10", "program": "dft", "energy_above_hull_meV_per_atom": 7, "band_gap_eV": 3.05, "magnetic_order": "none"}, "notes_on_the_results": {"notes": ["The gap with spin–orbit coupling is HSE06's, less the 0.04 eV that the coupling takes from the gap in r²SCAN on this structure."]}, "run_times": {"this_property": ["HSE06 single point with band energies (6 atoms, 36 k-points, bands at 4 k-points): 12 s on 16 vCPUs (Intel Xeon).", "r²SCAN single point, 2 runs (6 atoms): 8 s (48 k-points) and 19 s (225 k-points) on 4 vCPUs (Intel Xeon).", "r²SCAN single point with band energies, 2 runs (6 atoms, 48 k-points): 13 s (bands at 29 k-points) and 30 s (bands at 107 k-points) on 4 vCPUs (Intel Xeon).", "r²SCAN+SOC single point with band energies (6 atoms, 48 k-points, with a search for the band edges over many further k-points): 35 s on 16 vCPUs (Intel Xeon).", "Together these used 17 vCPU-minutes.", "Of these, the runs added for a study of the band edges with spin–orbit coupling (methods run: r²SCAN, r²SCAN+SOC) used 14 vCPU-minutes.", "A calculation may also rest on runs that weren't added for it."]}}